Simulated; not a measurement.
{"formula": "YbMo6Se8", "space_group": "R-3", "property": "surface energy and work function", "of": {"face": "(1 0 -1 1)", "termination": "half a plane of Yb, with Se at 0.83 Å beneath it as cut"}, "method": {"name": "r²SCAN on a slab", "program": "dft", "known_error": "In our r²SCAN tests on four faces of Fe and Ni, work functions were 0.25 to 1.0 eV too low, and Fe's mean surface energy matched measurement; other magnets' are untested."}, "notes": ["The slab was started in the crystal's magnetic order, and no other was tried at the face.", "Its f electrons can settle in other orbitals than the crystal's, which isn't checked directly. In our tests that moved a metal's surface energy by about 0.1 J/m², and made an oxide's far too high.", "The surface stress is rough: in our test on one face of a metal, it went from 0.8 to 1.9 N/m with the mesh and the thickness.", "The cut leaves half of one plane on each side, and a face that ends in a whole plane can have very different values.", "The cut breaks 8.7 Yb–Se (2.82 to 3.15 Å) and 4.3 Mo–Se (2.76 Å) bonds per nm², for the two new faces together.", "The slab is bare and stoichiometric. A learned potential (PET-OMat) chose its cut and starting positions, from which r²SCAN relaxed it, with its middle held. A reconstruction may have been missed, and no other thickness was tried.", "The values leave out spin–orbit coupling.", "The remaining notes are on the crystal's structure and ground state.", "r²SCAN binds trivalent Yb too weakly, by about 0.6 eV for each Yb atom beyond its usual error, and divalent YbCl₂ by 0.4, in our tests against measurement. It also puts Yb's filled 4f levels too high, which narrows the gap of a compound of divalent Yb or closes it."], "caution": "Some of these results are doubtful; see the notes after them.", "values": {"surface_energy_J_per_m2": 0.4, "work_function_eV": 4.82, "tensile_surface_stress_averaged_over_directions_N_per_m": -1.1, "outer_atoms_move_out_from_slab_middle_A": {"Yb": -1.76}}, "structure": {"cell": {"a": 9.55, "c": 11.864}, "sites": [["Yb", "3a", 0, 0, 0], ["Mo", "18f", 0.0167, 0.1684, 0.4065], ["Se", "6c", 0, 0, 0.2381], ["Se", "18f", 0.0021, 0.6266, 0.749]], "relaxed_in": "r²SCAN", "starting_structure": "a calculated one from the Materials Project", "slab": {"atoms": 60, "thickness_A": 13.6, "surface_cell": {"a": 6.79, "b": 13.57, "gamma": 89.5}}}, "ground_state": {"method": "r²SCAN", "program": "dft", "energy_above_hull_meV_per_atom": 0, "magnetic_order": "ferromagnetic", "kind_of_order_is_decided_in_this_method": false}, "notes_on_the_results": {"notes": ["Relaxing forms new Yb–Se bonds of 2.79 Å in place of severed ones.", "It moves Yb atoms by up to 1.9 Å, so the values are of a face that has rearranged, and may no longer end as it was cut.", "The remaining notes are on the crystal's structure and ground state.", "The magnetic order is undecided, since the lowest states are too close to rank with confidence. DFT often gives a metal weak moments that the real one lacks, so this one's may not be real.", "The ground state's Fermi level lies about 0.3 eV below a gap of about 1.2 eV, with 2 holes between them for every 15 atoms."]}, "run_times": {"this_property": ["The learned potential PET-OMat, first guess at the structure, which DFT may not use (15 atoms): 9 s on 4 vCPUs (AMD EPYC).", "The learned potential PET-OMat, screening and relaxations of candidate slabs, 3 runs (at most 96 atoms): from 77 s (1 face) to 4.8 min (15 faces) on 16 vCPUs, summing to 8.0 min.", "r²SCAN relaxation in a fixed cell, 3 runs (spin-polarised, cell with vacuum, 6 steps): from 2.5 min (45 atoms, 24 k-points) to 9.7 min (60 atoms, 18 k-points) on 16 vCPUs, summing to 18 min.", "r²SCAN single point, 6 runs (spin-polarised): from 2.2 min (15 atoms, 672 k-points) to 6.0 min (45 atoms, 48 k-points, cell with vacuum) on 16 vCPUs, summing to 20 min.", "Together these used 12 vCPU-hours.", "These runs were for 3 cuts of its faces together."]}}